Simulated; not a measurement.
{"formula": "LaNiPdAs2", "space_group": "P4/nmm", "property": "relaxed structure and formation energy", "method": {"name": "r²SCAN", "program": "dft", "known_error": "On compounds other than oxides and halides in our tests, it missed measured formation enthalpies by 0.06 eV per atom and volumes by 1.6% on average. Its competing phases and elements may have used any of our builds. Put on one zero, their energies agreed within 0.13 meV per atom in nine of ten, but about one magnetic run in fifty ended in another state."}, "notes": ["A learned potential took the relaxation's first steps, and DFT finished it. No distortion of lower symmetry was looked for, except any that an order of spins or orbitals brings, so the crystal may be unstable against one.", "The hull is built from a list of measured and predicted phases of these elements, in the same method. Most of those were relaxed by a learned potential and then loosely by DFT, which in a few left the potential's cell as it was.", "In our tests the cohesive energies of 22 transition metals missed by 0.4 eV per atom on average, and a compound carries its elements' errors in proportion.", "The states at the Fermi level are averaged over about 0.1 eV.", "A label such as As1 counts that element's sites, in the structure's order.", "Our list of phases has no other structure of this formula, so none was compared."], "structure": {"origin_choice": 2, "cell": {"a": 4.36, "c": 9.581}, "sites": [["La", "2c", 0.25, 0.25, 0.2562], ["Ni", "2c", 0.25, 0.25, 0.6064], ["Pd", "2a", 0.75, 0.25, 0], ["As", "2b", 0.75, 0.25, 0.5], ["As", "2c", 0.25, 0.25, 0.8539]], "relaxed_in": "r²SCAN", "before_relaxation": {"source": "a guess, made by putting other elements into another crystal's structure, and relaxing or resizing it with learned potentials", "space_group": "P4/nmm", "origin_choice": 2, "cell": {"a": 4.337, "c": 9.661}, "sites": [["La", "2c", 0.25, 0.25, 0.2549], ["Ni", "2c", 0.25, 0.25, 0.6075], ["Pd", "2a", 0.75, 0.25, 0], ["As", "2b", 0.75, 0.25, 0.5], ["As", "2c", 0.25, 0.25, 0.8528]]}}, "values": {"formation_energy_eV_per_atom": -1.007, "energy_above_hull_meV_per_atom": 0, "cohesive_energy_eV_per_atom": 4.69, "band_gap_eV": 0.0, "states_at_fermi_level_per_eV_per_atom": 0.36, "unenhanced_sommerfeld_coefficient_mJ_per_K2_per_mol_of_atoms": 0.84, "density_g_per_cm3": 8.27, "volume_Å3_per_atom": 18.22, "magnetic_order": "none", "dimensions_of_bonding": 3, "is_polar": false, "nearest_neighbours_Å": {"Ni–As": 2.37, "Pd–As": 2.59, "La–As": 3.2}, "neighbours": {"La": "8 As (4 at 3.20 and 4 at 3.26 Å), 4 Pd at 3.28 Å and 5 Ni (4 at 3.35 and 1 at 3.36 Å) [1 more As at 3.85 Å]", "Ni": "5 As (1 at 2.37 and 4 at 2.41 Å) and 5 La (4 at 3.35 and 1 at 3.36 Å) [NiAs₅ square pyramid]", "Pd": "4 As at 2.59 Å, 4 Pd at 3.08 Å and 4 La at 3.28 Å [PdAs₄ tetrahedron, angles 107 to 115°]", "As1": "4 Ni at 2.41 Å and 4 La at 3.20 Å", "As2": "1 Ni at 2.37 Å, 4 Pd at 2.59 Å and 4 La at 3.26 Å"}, "shortest_distances_of_other_pairs_Å": {"Ni–Ni": 3.7}, "lowest_mixture_of_other_formulas": [{"formula": "La2Ni3PdAs4", "space_group": "P-4m2", "share_of_atoms": 0.667, "formation_energy_eV_per_atom": -0.952, "structure_is_from": "Alexandria"}, {"formula": "LaPd2As2", "space_group": "P4/nmm", "share_of_atoms": 0.333, "formation_energy_eV_per_atom": -1.013, "structure_is_by_analogy": true}], "energy_above_that_mixture_meV_per_atom": -35}, "notes_on_the_results": {"notes": ["Through its 8 As, La shares faces with 4 La and 5 Ni, edges with 4 La and 4 Pd, and corners with 4 La, 4 Ni and 8 Pd. Through its 5 As, Ni shares faces with 5 La, edges with 4 Ni, and corners with 4 La, 4 Ni (Ni–As–Ni 130°) and 4 Pd. Through its 4 As, Pd shares edges with 4 La and 4 Pd, and corners with 8 La, 4 Ni and 4 Pd (Pd–As–Pd 115°).", "The formation energy is relative to double hcp La, ferromagnetic fcc Ni, fcc Pd (ferromagnetic in r²SCAN, unlike the real metal; the moments lower that metal by about 10 meV per Pd atom) and black As (not its usual form).", "The relaxed crystal is itself among the listed phases, one built by analogy with a form of LaNiPdP₂.", "No lower state came from starting with parallel or opposed spins."]}, "run_times": {"relaxation_and_ground_state": ["The learned potential PET-OMat, first guess at the structure, which DFT may not use (10 atoms): 10 s on 4 vCPUs (AMD EPYC).", "r²SCAN single point, 8 runs (10 atoms): from 9 s (196 k-points, light settings) to 21 s (192 k-points, spin-polarised, light settings) on 4 vCPUs (AMD EPYC), summing to 2.1 min.", "r²SCAN single point, 4 runs (20 atoms, spin-polarised, light settings): from 13 s (98 k-points) to 26 s (96 k-points) on 16 vCPUs (AMD EPYC), summing to 76 s.", "r²SCAN relaxation (10 atoms, 216 k-points, 5 steps): 25 s on 4 vCPUs (AMD EPYC).", "r²SCAN relaxation (10 atoms, 486 k-points, 4 steps): 12 s on 16 vCPUs (AMD EPYC).", "r²SCAN single point with band energies (10 atoms, 256 k-points, bands at 126 k-points): 7 s on 16 vCPUs (AMD EPYC).", "Together these used 36 vCPU-minutes."]}}